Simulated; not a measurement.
{"formula": "Ga6AlSn", "space_group": "P4/mmm", "property": "electric field gradients and quadrupole couplings", "method": {"name": "r²SCAN", "program": "dft", "known_error": "In our tests on 74 crystals, 83 quadrupole couplings of various elements lay typically 10% from the measured ones, and within 25% four times in five, though small ones can be far off."}, "notes": ["The gradients are for atoms at rest. Vzz is the tensor's principal value of largest size. A coupling is the size of eQVzz/h, for the isotope's tabulated quadrupole moment Q (Stone, IAEA, INDC(NDS)-0833, 2021). A site's number counts its element's sites in the structure's order.", "Spin–orbit coupling is left out, which can move the gradients at and beside Sn. In our tests it moved some heavy elements' by next to nothing, and Bi's in Bi₂Se₃ by over half.", "The remaining notes are on the crystal's structure and ground state.", "r²SCAN puts grey tin, the reference for Sn, about 0.1 eV per atom too far below white tin, the metal (against the real difference in Mehl et al., arXiv:2010.07168). So a metal's formation energy can be about 0.1 eV too high for each Sn atom, as our fit to measured intermetallics also finds, with a wide scatter. That changes its energy above the hull only where elemental Sn is a competing phase."], "caution": "The crystal's structure or ground state is in some doubt; see the notes after the results.", "structure": {"cell": {"a": 3.989, "c": 9.542}, "sites": [["Ga", "1a", 0, 0, 0], ["Ga", "1b", 0, 0, 0.5], ["Ga", "4i", 0, 0.5, 0.2274], ["Al", "1c", 0.5, 0.5, 0], ["Sn", "1d", 0.5, 0.5, 0.5]], "relaxed_in": "r²SCAN", "starting_structure": "a calculated one from the Alexandria database"}, "values": {"sites": {"Ga1": {"Vzz_1e21_V_per_m2": 4.14, "asymmetry": 0.0, "isotope": "69Ga", "quadrupole_coupling_size_MHz": 17.1, "highest_NQR_line_MHz": 8.55}, "Ga2": {"Vzz_1e21_V_per_m2": 7.81, "asymmetry": 0.0, "isotope": "69Ga", "quadrupole_coupling_size_MHz": 32.3, "highest_NQR_line_MHz": 16.1}, "Ga3": {"Vzz_1e21_V_per_m2": 2.18, "asymmetry": 0.53, "isotope": "69Ga", "quadrupole_coupling_size_MHz": 9.0, "highest_NQR_line_MHz": 4.7}, "Al": {"Vzz_1e21_V_per_m2": 0.36, "asymmetry": 0.0, "Vzz_axis": "along c", "isotope": "27Al", "quadrupole_coupling_size_MHz": 1.27, "highest_NQR_line_MHz": 0.381}, "Sn": {"Vzz_1e21_V_per_m2": 13.7, "asymmetry": 0.0}}}, "ground_state": {"method": "r²SCAN", "program": "dft", "energy_above_hull_meV_per_atom": 167, "magnetic_order": "none"}, "notes_on_the_results": {"notes": ["By Löwdin's projections, Al's p orbital along the axis of Vzz holds 0.59 electrons, and the two across it 0.60 each on average. These counts move charge from anions to cations, so they compare only between sites with like neighbours, and to about 0.03 electron. In our tests an imbalance of under 0.2 electron followed the gradient poorly.", "At Ga1, Ga2, Ga3 and Sn, a coarser mesh of k-points may change the gradient by up to a quarter, or by 0.04 × 10²¹ V/m² where it is small.", "The remaining notes are on the crystal's structure and ground state.", "The crystal's relaxation moved far from the starting structure."]}, "run_times": {"this_property": ["r²SCAN single point with electric field gradients (8 atoms, 2,700 k-points): 12 s on 16 vCPUs (AMD EPYC).", "r²SCAN single point with electric field gradients (8 atoms, 1,210 k-points): 22 s on 4 vCPUs (AMD EPYC).", "r²SCAN single point (8 atoms, 576 k-points): 18 s on 4 vCPUs (AMD EPYC).", "Together these used 5.9 vCPU-minutes."]}}